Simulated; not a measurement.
{"formula": "YPd6In5", "space_group": "Cmmm", "property": "Bader charges", "method": {"name": "r²SCAN, with Bader's analysis of the density", "program": "our DFT code", "known_error": "In our tests on over 100 crystals, our DFT code's and VASP's mean charges of an element differed by 0.01 e in the median, and by about 0.3 e at most, in perchlorates, where our DFT code's match a calculation with all the electrons."}, "notes": ["Sites are numbered by element in the order of the structure's list, and are given only where an element's atoms differ by 0.05 e or more.", "A Bader charge is not an oxidation state: in a salt it's usually smaller, and in an alloy it also counts how the atoms share the space.", "Our own script averages the atoms' charges, and gives any maximum of the density on a bond between two like atoms of a non-metal or metalloid to those atoms.", "Electrons between the atoms, as in an electride, count as an atom's unless the density has a maximum there."], "values": {"mean_charges_e": {"Y": 1.72, "Pd": -0.72, "In": 0.52}, "charges_of_unlike_sites_e": {"Pd1": -0.79, "Pd2": -0.68, "In1": 0.44, "In2": 0.44, "In3": 0.64}, "mean_basin_volumes_Å3": {"Y": 13.9, "Pd": 19.5, "In": 17.1}}, "structure": {"cell": {"a": 4.681, "b": 13.96, "c": 6.626}, "sites": [["Y", "2a", 0, 0, 0], ["Pd", "4l", 0, 0.5, 0.2617], ["Pd", "8n", 0, 0.1724, 0.2565], ["In", "2d", 0, 0, 0.5], ["In", "4i", 0, 0.3344, 0], ["In", "4j", 0, 0.3364, 0.5]], "relaxed_in": "r²SCAN", "starting_structure": "a calculated one from the Alexandria database"}, "ground_state": {"method": "r²SCAN", "program": "our DFT code", "energy_above_hull_meV_per_atom": 18, "magnetic_order": "none"}, "run_times": {"this_property": ["Our DFT code, r²SCAN single point with Bader charges (12 atoms, 432 k-points): 16 s on 16 vCPUs (AMD EPYC)."]}}